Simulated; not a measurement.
{"formula": "Li3Cr3SiO8", "space_group": "R-3m", "property": "effective masses", "method": {"name": "r²SCAN+U without spin–orbit coupling or phonons, as the bare bands' conductivity masses, averaged over each edge's carriers at 300 K", "program": "The DFT code and BoltzTraP2 26.3.1"}, "notes": ["A carrier's mass is the harmonic mean over directions.", "The distance to the next band is the least at one k-point, among the states within 0.1 eV of the edge.", "The masses are averaged over magnetic domains.", "The moments are held in their order, which a real crystal may have lost at 300 K. Another order, even of nearly the same energy, can halve or double a heavy mass.", "Values are capped at 50 mₑ. A heavier mass is only rough, and the interpolation's noise can make it far too light.", "These masses can depend strongly on the U, and with the same U two codes differed by a quarter in one of our tests. Real carriers in such a crystal may hop as small polarons, which are left out.", "The remaining notes are on the crystal's structure and ground state.", "In our tests on oxides, the gap in r²SCAN with a U missed measured ones by 0.5 eV on average, and was about as often too wide as too narrow.", "r²SCAN+U can choose the wrong magnetic order, or give one to a crystal that really has none."], "caution": "Some of these results are doubtful; see the notes after them.", "structure": {"cell": {"a": 5.722, "c": 14.411}, "sites": [["Li", "9d", 0.5, 0, 0.5], ["Cr", "9e", 0.5, 0, 0], ["Si", "3a", 0, 0, 0], ["O", "6c", 0, 0, 0.2577], ["O", "18h", 0.1509, 0.8491, 0.0692]], "relaxed_in": "r²SCAN+U (U = 1 eV on Cr)", "starting_structure": "a calculated one from the Alexandria database"}, "values": {"electron_mass_mₑ": 2.5, "electron_masses_by_direction_mₑ": {"in the ab plane": 1.7, "along c": "over 50"}, "electron_density_of_states_mass_mₑ": 4.2, "effective_density_of_conduction_states_at_300_K_per_cm3": 2.2e+20, "distance_to_the_next_conduction_band_of_its_spin_eV": 0.1, "hole_mass_mₑ": 4.9, "hole_masses_by_direction_mₑ": {"in the ab plane": 4.1, "along c": 8.5}, "hole_density_of_states_mass_mₑ": 5.5, "effective_density_of_valence_states_at_300_K_per_cm3": 3.3e+20, "distance_to_the_next_valence_band_of_its_spin_eV": 0.02}, "ground_state": {"method": "r²SCAN+U", "program": "dft", "energy_above_hull_meV_per_atom": 31, "magnetic_order": "antiferromagnetic", "kind_of_order_is_decided_in_this_method": false}, "notes_on_the_results": {"notes": ["Electrons: 1.72 mₑ in the ab plane and 56 along c, with a harmonic mean of 2.54. Their density-of-states mass, with all bands and valleys, is 4.25 mₑ. At the edge's own wavevector, the next band of its spin lies 0.17 eV higher. Among the states within 0.1 eV of the edge, that vertical distance falls to about 0.10 eV.", "The magnetic cell is twice as large as the crystal's primitive cell. That folds the bands, so the next band can be the same one, brought from another wavevector.", "The remaining notes are on the crystal's structure and ground state.", "The magnetic order is undecided, since the lowest states are too close to rank with confidence.", "A non-collinear magnetic order, of which none was calculated, is likely to be lower.", "In its magnetic order, a distortion shifts atoms by up to 0.02 Å, which is averaged out in the structure that is given."], "on_the_method": {"known_error": "We have no test on magnets or on bands as narrow as its holes', whose masses depend strongly on the functional and the U, and whose real carriers often hop as small polarons."}}, "run_times": {"this_property": ["r²SCAN+U single point with band energies, 5 runs (30 atoms, 150 k-points, spin-polarised): from 50 s (bands at 63 k-points) to 4.5 min (bands at 281 k-points) on 16 vCPUs, summing to 11 min.", "BoltzTraP2, band interpolation and Boltzmann transport (30 atoms, 20 bands, 569 irreducible k-points): 8 s on 4 vCPUs (AMD EPYC).", "Together these used 3.0 vCPU-hours."]}}